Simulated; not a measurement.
{"film": "amorphous Ga–Zn oxide (Ga:Zn = 1:5)", "defect": "one H in an oxygen vacancy", "series": "Single H atoms in oxygen vacancies in amorphous Ga–Zn oxide (Ga:Zn = 1:5), from site to site", "method": "Plane-wave PAW DFT in our DFT code, at the one k-point (¼, ¼, ¼) and at the film's own fixed lattice. r²SCAN found the structures, with the middle of a smooth cutoff at 330 eV in the searches and then at 540 eV. HSE06, DD-PBE0 and HISS are single points at those structures, at 510 eV. DD-PBE0 has 1/ε∞ = 0.288 of exact exchange, by the film's calculated ε∞, and HISS is a double range-separated hybrid. An even number of electrons was relaxed without spin, and then tested for a lower magnetic state in r²SCAN, but in the hybrids only at saddles with a narrow gap. \"HSE06, relaxed\" is no single point, but has each structure converged again in HSE06. At each charge DFT relaxed starting structures about the site, and for a full shell that stayed there a learned potential proposed more. The lowest form at the site was taken, which needn't be the lowest in the cell. Where hops were searched, it then settled, step by step, into any lower minimum that it reaches with its electrons kept, either over less than 0.2 eV or, if that minimum is no hop away, by a way no higher than its lowest hop. Values are for the settled form unless they say otherwise. Only forms with the H on metal were searched, and a hydroxyl beside trapped electrons may lie lower. Further electrons count as the defect's if a metal within 4.2 Å of the H has a good share of them, so their trap may be a new bond beside it. Some starts at −1 moved metals or an O by 1 to 3 Å to make room for one, and how fast such a form arises is unknown. The learned potential followed up only the first round of those starts, and only where that gave a new or lower form. A formation energy has the Fermi level at the conduction edge, counts O from ½O₂ and H from ½H₂ at rest, and has Kumagai and Oba's correction for a charge's images. A level (q/q′) is the Fermi level at which those charges tie. Levels are counted from the same method's conduction edge in the perfect cell, with its atoms at rest, so a negative one is in the gap and a positive one in the band. That edge is at Γ, from a 2×2×2 mesh. Electrons that spread over more than a quarter of the atoms are the band's, and give no value. Atoms' shares and charges, lengths and harmonic wavenumbers are r²SCAN's. A free energy adds the ideal gas and three modes for each atom that comes or goes, and no other change in the film's vibrations or edges. To see whether the glass itself had relaxed, each full shell's form was undone, with any missing O put back in the best of up to 25 holes. A form one hop away wasn't, and may include such a gain. It's the end of one of the lowest few hops, and others may end lower. In, Ga and Zn count as bonded to O within 2.65, 2.35 and 2.5 Å, and to H within 2.45, 2.2 and 2.25. A bond to O is broken or made if it passes that by 0.15 Å on both sides. Coordinates are in Å from the O, the vacant site, the H or the middle of two H.", "film's_making": "The film is modelled by 7 cubic, periodic and stoichiometric cells of 150 atoms, with no surface and no hydrogen of their own. A learned potential cooled each from a melt, at 30 K/ps from 1,900 to 700 K, at no pressure. Most compositions were cooled more slowly, but those like this one then tend to crystallise. 1 more of this film's cells was dropped for beginning to crystallise. r²SCAN relaxed the cells to zero pressure, though a cube keeps a shear stress of about 1 GPa, and aged them: it put a vacancy (neutral, and +2) or a proton at each O, or a hydride beside each metal atom, relaxed, undid that and relaxed again, and kept any form that was over 0.04 eV lower with no O–O or metal–metal bond. A wider search can still find lower ones. A sputtered or ALD film isn't made so, and its structure may differ.", "known_errors": "At 34 sites r²SCAN's search was repeated with twice the effort and another seed. Of their 60 forms, 49 kept their energy within 0.05 eV. Seven came out lower, by up to 0.4 eV (about 30% of r²SCAN's gap), and four higher, by up to 0.75. Forms in five compositions were relaxed again in cells eight times as large, in r²SCAN at the lower cutoff and with no new search. Some bare vacancies then gave their electrons to the band, and fell by 0.4 to 1.5 eV (30% of r²SCAN's gap or more), so the small cell can hold forms that a film wouldn't. They were all three neutral ones whose filled level lay within 0.3 eV of the conduction edge, three of 13 from there to 0.7, and seven of nine at +1 within 0.6, but none of 13 deeper forms. With electrons kept at the defect, 39 levels moved by 0.05 eV (root mean square; 4% of that gap), and 81 formation energies by 0.06, but 20 others, in which more than five atoms move over 0.5 Å, by 0.18 (15%). At the same structures, 16 r²SCAN levels differed in VASP by 0.04 eV, and 40 formation energies by 0.07 (root mean squares; 3 and 5% of the gap). From each method's conduction edge, 29 levels lay on average 0.57 eV higher in r²SCAN than in the RPA with G₀W₀'s edge, and 0.40 higher in HSE06 (19 and 14% of G₀W₀'s gap). DD-PBE0's and HISS's differed from the RPA's by 2 and 5% of it (root mean squares), though their gaps are 17% wider. Those tests were made before starts that rearrange the film were added at −1. With about twice the starts, that form's energy then stayed within 0.05 eV at 11 of 16 sites, fell at two, by up to 0.7 eV (about half of r²SCAN's gap), and rose at three, by up to 0.5. In cells eight times as large, 20 forms with two electrons trapped beside one H were relaxed again too. Five of the nine whose filled level lay over r²SCAN's conduction edge or within 0.3 eV of it gave them to the band, but none of 11 deeper ones. With their electrons kept, their levels moved by 0.05 eV (root mean square; 3% of r²SCAN's gap). ", "lab_check": "We found no measured thermodynamic level or formation energy of this defect in an amorphous film, so those and their trends with composition are unchecked. In crystalline ZnO, r²SCAN makes H on an O site a shallow donor, as is observed. Five of hydrogen's harmonic wavenumbers in crystalline ZnO and In₂O₃ were 5.3% from measured ones in r²SCAN (root mean square, with the stretches' anharmonicity taken out), which just misses our bar of 5%. This defect's two were 8% low and 5% high. HSE06's gap of amorphous InGaZnO₄ is 21% under measured ones, and DD-PBE0's and HISS's are 8 to 9% over.", "cell": {"atoms": "Ga12 Zn60 O78", "side_Å": 12.43, "film's_density_g/cm³": 5.27}, "site": "cell 1, site 130 (GaZn3), an O that was chosen at random, apart from its cell's others", "that_O_in_the_perfect_film": {"its_metals_(and_how_many_O_each_has)": "Zn at 1.91 Å (4 O), Zn at 1.95 Å (4 O), Zn at 2.00 Å (4 O), Ga at 2.08 Å (5 O)", "Bader_charge_e": -1.3, "electron's_potential_energy_over_the_mean_at_O_eV": 0.2, "atoms_within_3.5_Å_xyz": "O 0.00 0.00 0.00; Zn 0.34 1.85 0.32; Zn 1.15 -0.80 -1.35; Zn -0.31 -1.25 1.53; Ga -2.02 0.50 -0.06; O -2.19 -0.71 1.36; O -1.55 2.33 0.27; O -2.24 -0.33 -1.73; O 0.67 -2.61 -1.56; O 1.62 2.43 -1.16; O 0.88 -0.60 3.00; O 0.74 -0.26 -3.20; O 1.64 2.48 1.56; Zn -1.10 0.17 -3.19; O 3.14 -0.89 -0.94; O -0.37 -3.22 1.25"}, "cell's_gap_eV": {"r²SCAN": 1.38, "HSE06": 2.58, "DD-PBE0": 3.65, "HISS": 3.5, "HSE06, relaxed": 2.58}, "calculated_static_permittivity_in_the_correction": 11.1, "charges": [{"charge": "+1", "starting_structures": "28", "hydrogen_is": "H on metal", "hydrogen": [{"nearest_O_Å": 2.802, "its_metals": "Zn at 1.66 Å (3 O), Zn at 1.74 Å (3 O), Zn at 2.12 Å (3 O)", "Bader_charge_e": -0.44}], "from_the_chosen_site_Å": 0.47, "film's_change": {"furthest_move": "Zn by 0.45 Å"}, "atoms_within_3.5_Å_xyz": "H 0.00 0.00 0.00; Zn -0.02 1.65 0.14; Zn 0.87 -0.61 -1.39; Zn -0.74 -1.10 1.65; O -2.48 -0.50 1.21; Ga -2.71 0.82 -0.07; O 0.30 -2.38 -1.50; O 1.23 2.35 1.41; O -1.82 2.39 0.27; O 2.80 -0.69 -0.94; O 0.45 -0.40 3.00; O 1.15 2.60 -1.20; O -2.64 -0.05 -1.70; O 0.33 -0.05 -3.16; O -0.78 -3.03 1.28; Zn 3.00 1.26 -1.28", "H's_wavenumbers_cm⁻¹": [1474, 1016, 537], "formation_energy_eV": {"r²SCAN": 2.88, "HSE06": 3.0, "DD-PBE0": 3.47, "HISS": 3.49, "HSE06, relaxed": 2.99}, "of_which_the_images'_correction_in_r²SCAN_eV": 0.14, "a_lower_form_one_hop_away": {"hop": "from H on metal to a hydroxyl", "barrier_in_r²SCAN_eV": 1.34, "formation_energy_eV": {"r²SCAN": 2.64, "HSE06": 2.76, "DD-PBE0": 3.26, "HISS": 3.43, "HSE06, relaxed": 2.75}}, "to_add_for_a_free_energy_eV": {"note": "Those two gases can't be in equilibrium together. In H₂, water sets a far lower potential for O, which wasn't calculated."}}, {"charge": "0", "starting_structures": "10, of which 6 gave electrons to the conduction band", "hydrogen_is": "H on metal", "hydrogen": [{"nearest_O_Å": 2.479, "its_metals": "Ga at 1.65 Å (4 O), Zn at 1.93 Å (3 O)", "Bader_charge_e": -0.45}], "trapped_electrons": {"of_the_highest_filled_level": "Zn with 3 O has 20% (and gains 0.31 e), Zn with 3 O has 19% (and gains 0.33 e), Zn with 3 O has 6% (and gains 0.08 e)", "closest_of_those_metals": "Zn–Zn at 2.69 Å, against 3.23 in the perfect film"}, "from_the_chosen_site_Å": 2.66, "film's_change": {"furthest_move": "O by 1.28 Å", "move_over_0.5_Å": "2 O and 1 Zn", "bonds_broken": "1 Zn–O", "bonds_made": "2 Zn–O"}, "trapped_electrons'_Kohn–Sham_level_eV": {"r²SCAN": -0.4, "HSE06": -1.08, "DD-PBE0": -2.05, "HISS": -1.66, "HSE06, relaxed": -1.0}, "formation_energy_eV": {"r²SCAN": 4.8, "HSE06": 4.7, "DD-PBE0": 4.75, "HISS": 5.03, "HSE06, relaxed": 4.7}}, {"charge": "−1", "starting_structures": "105, of which 57 gave electrons to the conduction band, 8 trapped their charge elsewhere in the film and 5 went to another place or bonding", "hydrogen_is": "H on metal", "hydrogen": [{"nearest_O_Å": 2.605, "its_metals": "Zn at 1.79 Å (3 O), Zn at 1.79 Å (4 O), Zn at 1.88 Å (2 O)", "Bader_charge_e": -0.49}], "trapped_electrons": {"of_the_highest_filled_level": "Zn with 2 O has 9% (and gains 0.50 e), Ga with 3 O has 8% (and gains 0.50 e), Zn with 3 O has 8% (and gains 0.31 e)", "closest_of_those_metals": "Zn–Ga at 2.48 Å, against 2.68 in the perfect film"}, "from_the_chosen_site_Å": 0.64, "film's_change": {"furthest_move": "O by 2.48 Å", "move_over_0.5_Å": "9 O and 4 Zn", "bonds_broken": "1 Ga–O and 6 Zn–O", "bonds_made": "5 Zn–O"}, "atoms_within_3.5_Å_xyz": "H 0.00 0.00 0.00; Zn -0.68 -1.11 1.23; Zn 0.62 -0.50 -1.60; Zn 0.14 1.87 0.15; O 0.67 1.85 -1.71; O -2.49 -0.47 1.01; O 0.40 -0.27 2.72; O 0.51 -2.42 -1.30; Ga -2.69 0.91 -0.20; O -1.73 2.37 0.26; O 2.64 -0.65 -1.26; Zn 0.89 1.69 2.50; O -2.73 0.11 -1.90; Zn 2.64 1.33 -1.64; O -0.81 -3.12 1.05; O -0.01 -0.53 -3.42", "H's_wavenumbers_cm⁻¹": [1303, 1033, 598], "trapped_electrons'_Kohn–Sham_level_eV": {"r²SCAN": -0.98, "HSE06": -1.89, "DD-PBE0": -2.89, "HISS": -2.56, "HSE06, relaxed": -1.87}, "formation_energy_eV": {"r²SCAN": 4.19, "HSE06": 3.84, "DD-PBE0": 3.44, "HISS": 3.8, "HSE06, relaxed": 3.82}, "of_which_the_images'_correction_in_r²SCAN_eV": 0.04, "to_add_for_a_free_energy_eV": {"note": "Those two gases can't be in equilibrium together. In H₂, water sets a far lower potential for O, which wasn't calculated."}}], "level_(+1/−1)_from_the_conduction_edge_eV": {"r²SCAN": 0.66, "HSE06": 0.42, "DD-PBE0": -0.02, "HISS": 0.15, "HSE06, relaxed": 0.41}, "that_level_with_the_lower_forms_one_hop_away_eV": {"r²SCAN": 0.78, "HSE06": 0.54, "DD-PBE0": 0.09, "HISS": 0.18, "HSE06, relaxed": 0.53}, "stable_charge_at_the_conduction_edge,_before_any_hop": {"r²SCAN": "+1", "HSE06": "+1", "DD-PBE0": "−1", "HISS": "+1", "HSE06, relaxed": "+1"}, "those_methods_agree_on_it": false, "formation_energy_of_this_site's_vacancy_with_no_H,_before_any_settling_elsewhere,_by_charge_eV": {"+2": {"r²SCAN": 3.55, "HSE06": 3.9, "DD-PBE0": 4.83, "HISS": 4.75, "HSE06, relaxed": 3.91}, "0": {"r²SCAN": 3.25, "HSE06": 3.11, "DD-PBE0": 3.19, "HISS": 3.47, "HSE06, relaxed": 3.1}}, "energy_of_filling_it_from_H₂,_for_each_H,_with_electrons_at_the_conduction_edge_eV": {"from charge 0 to +1": {"r²SCAN": -0.37, "HSE06": -0.12, "DD-PBE0": 0.28, "HISS": 0.03, "HSE06, relaxed": -0.11}, "from charge +2 to +1": {"r²SCAN": -0.67, "HSE06": -0.9, "DD-PBE0": -1.36, "HISS": -1.26, "HSE06, relaxed": -0.92}}, "notes": ["At charge 0, in r²SCAN, the highest filled level lies over the conduction edge or within 0.6 eV of it, so in a larger cell the band may take its electrons.", "At charge −1, a start whose charge was trapped further off, and so doesn't count as this defect's, lay 0.6 eV lower in the search.", "At charge −1, the film doesn't go back once the defect is undone, but in r²SCAN stays 1.03 eV over where it began.", "In DD-PBE0, the other charge is the stable one after that hop."], "note_on_the_runs": "A run of rough relaxations has up to four, with the time of all and the steps of the longest.", "run_times": ["rough r²SCAN relaxations of a search, in our DFT code, 71 runs (150 atoms): 73 to 2,785 s each on 4 vCPUs (AMD EPYC, AMD EPYC 9755, Intel Xeon).", "relaxations with a learned potential, and not DFT, 2 runs (150 atoms): 4 to 5 s each on one shared H100.", "r²SCAN relaxation and single point, in our DFT code, 6 runs (150 atoms): 88 to 356 s each on 8 vCPUs (AMD EPYC, AMD EPYC 9755).", "single points in HSE06, DD-PBE0, HISS, with the search for lower states, in our DFT code, 4 runs (150 atoms): 35 to 103 s each on one H100.", "HSE06 relaxation and single point, in our DFT code, 4 runs (150 atoms): 21 to 40 s each on one H100.", "r²SCAN force constants by finite differences, in our DFT code, 3 runs (150 atoms): 125 to 173 s each on 8 vCPUs (AMD EPYC, Intel Xeon).", "the molecule O₂ in each method, in our DFT code (2 atoms): 270 s on 8 vCPUs (AMD EPYC).", "the molecule H₂ in each method, in our DFT code (2 atoms): 46 s on one H200.", "rough r²SCAN relaxations of a search, in our DFT code (150 atoms): 29 s on 8 vCPUs (AMD EPYC).", "single points in HSE06, DD-PBE0, HISS, with the search for lower states, in our DFT code (150 atoms): 35 s on one H200.", "HSE06 relaxation and single point, in our DFT code (150 atoms): 19 s on one H200.", "single points in r²SCAN, HSE06, DD-PBE0, HISS, with the search for lower states, in our DFT code (150 atoms): 97 s on one H200.", "single points in HSE06, with the search for lower states, in our DFT code (150 atoms): 37 s on one H200."]}